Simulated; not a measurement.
{"formula": "GeVO2", "space_group": "C2/m", "property": "band gap", "method": {"name": "HSE06, without phonons or spin–orbit coupling", "program": "dft", "known_error": "In our tests HSE06 left no gap in two magnets that are measured to have one of about 1 eV or more."}, "notes": ["The calculation keeps the crystal's symmetry, so it could miss a gap that needs orbitals or charges to order, or atoms to pair.", "The remaining notes are on the crystal's structure and ground state.", "r²SCAN+U can choose the wrong magnetic order, or give one to a crystal that really has none.", "With a U, an order of the d orbitals can distort a crystal far more than it really does."], "caution": "The crystal's structure or ground state is in some doubt; see the notes after the results.", "values": {"band_gap_eV": 0.0, "sizes_of_the_largest_moments_within_atomic_spheres_μB": {"V": 1.5}}, "structure": {"cell": {"a": 5.191, "b": 2.938, "c": 6.555, "beta": 104.27}, "sites": [["Ge", "2a", 0, 0, 0], ["V", "2d", 0, 0.5, 0.5], ["O", "4i", 0.108, 0, 0.333]], "relaxed_in": "r²SCAN+U (U = 1 eV on V)", "starting_structure": "a calculated one from the Alexandria database"}, "ground_state": {"method": "r²SCAN+U", "program": "dft", "energy_above_hull_meV_per_atom": 180, "band_gap_eV": 0.0, "magnetic_order": "antiferromagnetic"}, "notes_on_the_results": {"notes": ["The remaining notes are on the crystal's structure and ground state.", "The crystal's relaxation began in space group R-3m with 4 atoms in the primitive cell, and didn't keep that symmetry.", "Against the structure on which the magnetic orders were first compared, the lowest one's relaxation strains the crystal by up to 1.4%.", "The crystal comes out as a metal with its U, which suits insulators: a U favours moments, and an order of charges or orbitals that would open a gap can be missed."]}, "run_times": {"this_property": ["HSE06 single point with band energies, 2 runs (8 atoms, 162 k-points, bands at 11 k-points, spin-polarised): 4.9 to 5.1 min each on 16 vCPUs (AMD EPYC).", "PBEsol+U single point, 2 runs (8 atoms, 30 k-points, spin-polarised): 4 to 7 s each on 4 vCPUs (AMD EPYC).", "PBEsol+U search for the lowest filling of the orbitals (8 atoms, 30 k-points, spin-polarised, light settings): 14 s on 4 vCPUs (AMD EPYC).", "Together these used 2.7 vCPU-hours."]}}